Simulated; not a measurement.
{"formula": "Ca3Au8Si3", "space_group": "C2/m", "property": "relaxed structure and formation energy", "method": {"name": "r²SCAN", "program": "our DFT code", "known_error": "On alloys and other crystals with few anions or none in our tests, it missed measured formation enthalpies by 0.05 eV per atom and volumes by 1.5% on average. Its competing phases and elements may have used any of our builds. Put on one zero, their energies agreed within 0.13 meV per atom in nine of ten, but about one magnetic run in fifty ended in another state."}, "notes": ["A learned potential took the relaxation's first steps, and DFT finished it. No distortion of lower symmetry was looked for, except any that an order of spins or orbitals brings, so the crystal may be unstable against one.", "The values with spin–orbit coupling rest on a further run, with no atom moved. All the others leave it out. In our tests on six compounds, our DFT code and VASP differed by 0.01 eV per atom on average in the coupling's effect on the formation energy.", "The hull is built from a list of measured and predicted phases of these elements, in the same method. Most of those were relaxed by a learned potential and then loosely by DFT, which in a few left the potential's cell as it was.", "In our tests the cohesive energies of 22 transition metals missed by 0.4 eV per atom on average, and a compound carries its elements' errors in proportion.", "The states at the Fermi level are averaged over about 0.1 eV.", "A label such as Ca1 counts that element's sites, in the structure's order.", "The formation energy is relative to fcc Ca, fcc Au and diamond Si.", "Our list of phases has no other structure of this formula, so none was compared."], "structure": {"cell": {"a": 16.063, "b": 4.515, "c": 8.829, "beta": 121.73}, "sites": [["Ca", "2a", 0, 0, 0], ["Ca", "4i", 0.2881, 0, 0.2669], ["Au", "4i", 0.1229, 0, 0.827], ["Au", "4i", 0.1477, 0, 0.4326], ["Au", "4i", 0.3519, 0, 0.9663], ["Au", "4i", 0.486, 0, 0.6547], ["Si", "2c", 0, 0, 0.5], ["Si", "4i", 0.3348, 0, 0.6793]], "relaxed_in": "r²SCAN", "before_relaxation": {"source": "a calculated one from the Alexandria database", "space_group": "C2/m", "cell": {"a": 16.131, "b": 4.586, "c": 8.853, "beta": 121.48}, "sites": [["Ca", "2a", 0, 0, 0], ["Ca", "4i", 0.2871, 0, 0.2679], ["Au", "4i", 0.1258, 0, 0.8279], ["Au", "4i", 0.1486, 0, 0.4352], ["Au", "4i", 0.3518, 0, 0.9664], ["Au", "4i", 0.4877, 0, 0.6575], ["Si", "2c", 0, 0, 0.5], ["Si", "4i", 0.3355, 0, 0.6794]]}}, "values": {"formation_energy_eV_per_atom": -0.535, "energy_above_hull_meV_per_atom": 44, "cohesive_energy_eV_per_atom": 3.94, "band_gap_eV": 0.0, "states_at_fermi_level_per_eV_per_atom": 0.35, "unenhanced_sommerfeld_coefficient_mJ_per_K2_per_mol_of_atoms": 0.83, "density_g_per_cm3": 10.86, "volume_Å3_per_atom": 19.45, "magnetic_order": "none", "formation_energy_with_spin_orbit_eV_per_atom": -0.551, "band_gap_with_spin_orbit_eV": 0.0, "states_at_fermi_level_with_spin_orbit_per_eV_per_atom": 0.36, "dimensions_of_bonding": 3, "is_polar": false, "nearest_neighbours_Å": {"Au–Si": 2.4, "Ca–Au": 3.01}, "neighbours": {"Ca1": "8 Au (2 at 3.07, 4 at 3.18 and 2 at 3.27 Å) and 4 Si at 3.50 Å", "Ca2": "11 Au at 3.01 to 3.36 Å and 3 Si (2 at 3.20 and 1 at 3.31 Å) [2 more Si at 3.68 Å]", "Au1": "1 Si at 2.50 Å, 5 Au (2 at 2.80, 2 at 2.95 and 1 at 3.21 Å) and 4 Ca (2 at 3.01, 1 at 3.07 and 1 at 3.36 Å)", "Au2": "4 Si (2 at 2.54, 1 at 2.63 and 1 at 2.73 Å), 2 Au at 2.93 Å and 4 Ca (2 at 3.21 and 2 at 3.27 Å)", "Au3": "1 Si at 2.40 Å, 4 Au (2 at 2.80, 1 at 2.97 and 1 at 3.21 Å) and 5 Ca (2 at 3.09, 2 at 3.18 and 1 at 3.31 Å)", "Au4": "3 Si (1 at 2.55 and 2 at 2.71 Å), 6 Au at 2.93 to 2.99 Å and 2 Ca at 3.22 and 3.32 Å", "Si1": "8 Au (2 at 2.50, 4 at 2.71 and 2 at 2.73 Å) [distorted cube]", "Si2": "5 Au at 2.40 to 2.63 Å and 5 Ca (2 at 3.20, 1 at 3.31 and 2 at 3.50 Å)"}, "shortest_distances_of_other_pairs_Å": {"Si–Si": 3.67, "Ca–Ca": 3.94}, "lowest_mixture_of_other_formulas": [{"formula": "Ca3Au9Si2", "space_group": "Pnnm", "share_of_atoms": 0.5, "formation_energy_eV_per_atom": -0.593, "structure_is_by_analogy": true}, {"formula": "Ca2Au6Si3", "space_group": "P-62m", "share_of_atoms": 0.393, "formation_energy_eV_per_atom": -0.515, "structure_is_from": "Alexandria"}, {"formula": "CaAuSi", "space_group": "Imm2", "share_of_atoms": 0.107, "formation_energy_eV_per_atom": -0.744, "structure_is_from": "OQMD"}], "energy_above_that_mixture_meV_per_atom": 44}, "notes_on_the_results": {"notes": ["The relaxed crystal is itself among the listed phases, one from Alexandria.", "No lower state came from starting with parallel or opposed spins."]}, "run_times": {"relaxation_and_ground_state": ["The learned potential PET-MAD, first guess at the structure, which DFT may not use (14 atoms): 10 s on 4 vCPUs (AMD EPYC).", "Our DFT code, r²SCAN single point, 4 runs (14 atoms): from 18 s (40 k-points, spin-polarised) to 21 s (144 k-points, light settings) on 4 vCPUs (AMD EPYC), summing to 79 s.", "Our DFT code, r²SCAN single point, 10 runs: from 7 s (14 atoms, 160 k-points, light settings) to 44 s (28 atoms, 72 k-points, spin-polarised, light settings) on 16 vCPUs (AMD EPYC), summing to 3.1 min.", "Our DFT code, r²SCAN relaxation (14 atoms, 135 k-points, 5 steps): 15 s on 16 vCPUs (AMD EPYC).", "Our DFT code, r²SCAN single point with band energies (14 atoms, 189 k-points, bands at 214 k-points): 34 s on 16 vCPUs (AMD EPYC).", "Our DFT code, r²SCAN single point with density of states (14 atoms, 108 k-points, 864-point k-mesh for the density of states): 23 s on 16 vCPUs (AMD EPYC).", "Our DFT code, r²SCAN+SOC single point with density of states (14 atoms, 108 k-points, 864-point k-mesh for the density of states): 1.8 min on 16 vCPUs (AMD EPYC).", "Together these used 1.7 vCPU-hours."]}}